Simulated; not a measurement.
{"formula": "Cu2(OH)3Cl", "space_group": "P2_1/c", "property": "magnetic ordering temperature, exchange couplings and magnons", "method": {"name": "r²SCAN+U (U = 3 eV on Cu) fit to collinear orders' energies, with a classical Monte Carlo", "program": "The DFT code and UppASD 6.0.2", "known_error": "Our tests had too few crystals with such spins to give its error."}, "notes": ["These values belong to the calculated collinear order, which may well not be the real one, and another order would have others.", "The couplings are from the energies of collinear orders, with the relaxed crystal held. 12 runs were made, in cells of up to 72 atoms. The k-meshes have 18 to 24 points.", "Without a U, this fit gave KCuF₃ five times its measured temperature, so with spins on Cu its temperatures may be far too high.", "The Curie–Weiss temperature is much rougher than an ordering temperature, and can have the wrong sign where couplings compete.", "A coupling's neighbours are the number of such pairs that an atom of its first site has, on average.", "With the same couplings, quantum spins S would have mean-field and Curie–Weiss temperatures (S + 1)/S times as large as these classical ones.", "With a U the couplings and magnons may still be too strong. Classical spins order too low, which can hide that in the temperature.", "An element's sites are numbered as they come in the structure.", "The remaining notes are on the crystal's structure and ground state.", "In our tests on ten oxides and oxychlorides of divalent Cu, the gap in r²SCAN with a U missed measured ones by 0.4 eV on average, and was from 1.0 too narrow to 0.4 too wide.", "r²SCAN+U can choose the wrong magnetic order, or give one to a crystal that really has none."], "caution": "Some of these results are doubtful; see the notes after them.", "structure": {"cell": {"a": 6.155, "b": 6.852, "c": 10.05, "beta": 117.01}, "sites": [["Cu", "2a", 0, 0, 0], ["Cu", "2b", 0.5, 0, 0], ["Cu", "4e", 0.0098, 0.2338, 0.2521], ["O", "4e", 0.1445, 0.5201, 0.7246], ["O", "4e", 0.2173, 0.6772, 0.4607], ["O", "4e", 0.262, 0.2089, 0.9507], ["H", "4e", 0.2649, 0.7099, 0.0278], ["H", "4e", 0.3023, 0.1854, 0.5224], ["H", "4e", 0.3225, 0.5216, 0.77], ["Cl", "4e", 0.3079, 0.5066, 0.1911]], "relaxed_in": "r²SCAN+U (U = 3 eV on Cu)", "starting_structure": "a measured one from the Crystallography Open Database"}, "values": {"neel_temperature_K": null, "mean_field_temperature_K": 85, "curie_weiss_temperature_K": -79, "model_keeps_the_order": true, "magnon_bandwidth_meV": null, "mean_spins_with_what_they_induce_μB": {"Cu1": 1.0, "Cu2": 1.0, "Cu3": 1.0}, "chief_couplings": [{"pair": "Cu1–Cu3", "distance_Å": 2.97, "neighbours": 2, "spins": "opposed", "J_meV": -0.27}, {"pair": "Cu1–Cu3", "distance_Å": 3.11, "neighbours": 2, "spins": "parallel", "J_meV": 1.4}, {"pair": "Cu1–Cu2", "distance_Å": 3.08, "neighbours": 2, "spins": "opposed", "J_meV": 1.2}, {"pair": "Cu2–Cu3", "distance_Å": 3.41, "neighbours": 2, "spins": "parallel", "J_meV": -3.1}, {"pair": "Cu2–Cu3", "distance_Å": 3.44, "neighbours": 2, "spins": "opposed", "J_meV": -14.2}, {"pair": "Cu3–Cu3", "distance_Å": 3.43, "neighbours": 2, "spins": "opposed", "J_meV": -5.4}]}, "measured": ["The measured magnetic order is antiferromagnetic, at low temperature (quoted by Zhao et al., arXiv:1904.03798, 2019).", "The measured Néel temperature is 18.1 K, the upper of two magnetic transitions, from the specific heat (quoted by Puphal et al., arXiv:1811.02462, 2018).", "A real order can be non-collinear, or repeat over a longer distance than any of the few arrangements that are calculated."], "ground_state": {"method": "r²SCAN+U", "program": "dft", "energy_above_hull_meV_per_atom": 0, "magnetic_order": "antiferromagnetic", "kind_of_order_is_decided_in_this_method": false}, "notes_on_the_results": {"notes": ["They are fitted to E = −Σ J e·e over pairs of unit vectors, so a positive J favours parallel spins. There are 7 couplings, out to 5.0 Å, which take in those of longer bonds. Of the couplings, 1 is too small to tell from none, and taken as none. The fit misses the energies by 0.09 meV per spin, where those energies span 21 meV per spin.", "All of one atom's couplings add up to: Cu1 +0.74, Cu2 +19.6, Cu3 +23.5 meV. In such a sum each counts as positive where it favours this order. In the model, parallel spins lie 19 meV per spin above this order, with the structure held.", "This order isn't quite stable in the model, but cooling it in UppASD finds nothing that is lower by a thousandth of its energy.", "In a classical Monte Carlo (UppASD) it orders at 13 K, against 85 K in mean field. In two directions or three the order has next to no stiffness against a slow twist, since its couplings are weak there, or cancel. The Monte Carlo's figure then rests on what little holds the order together, and on the shape of the sample that was simulated, so it isn't given as a value. Whether and where the real crystal orders would also depend on quantum fluctuations and on the anisotropy, which is left out.", "Since this order isn't stable in the model, it has no magnons.", "The remaining notes are on the crystal's structure and ground state.", "The magnetic order is undecided, since the lowest states are too close to rank with confidence.", "The gap depends on the order: in r²SCAN+U and on the same k-points, another state, with a net moment of 0.5 μB per formula unit, has a gap that is 0.10 eV narrower."]}, "run_times": {"this_property": ["r²SCAN+U single point, 12 runs (spin-polarised): from 18 s (36 atoms, 24 k-points) to 71 s (72 atoms, 18 k-points) on 16 vCPUs, summing to 7.0 min.", "UppASD, classical Heisenberg Monte Carlo temperature scan with the model's ground state (8 spins and 24 couplings per cell, supercells of some thousands of spins): 31 s on 16 vCPUs (AMD EPYC).", "Together these used 2.0 vCPU-hours."]}}